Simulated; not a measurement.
{"formula": "LiSbF6", "space_group": "R-3", "property": "point defect", "of": {"defect": "F vacancy"}, "method": {"name": "DD-RSH-CAM supercell at one k-point, with the atoms held where r²SCAN left them after a search in PBEsol, and corrected for its size", "program": "Our DFT code for the hybrid's energies, with VASP 6.6.1 for the search and the defect's orbitals, our DFT code for the band gap and the permittivities, and pydefect 0.10.1 for the correction", "known_error": "Seven anion vacancies' levels were 0.2 eV from measured ones on average. Those checks against measurement, and any on this hybrid's levels in the notes, took its energies from VASP, and weren't repeated with our DFT code's, which are used here."}, "notes": ["Charges from +1 to −1 were calculated, in a supercell of 64 atoms whose images lie 10.2 Å apart. There, at one mean-value k-point, away from Γ, VASP relaxed seven defect structures with PBEsol, and then, with r²SCAN, the best at each charge that the defect held. A relaxation stops, often at its first step in the second functional, once it is predicted to gain under 4 meV more in the first or 8 meV in the second, and that gain is counted. One that runs out of steps may have up to 50 meV left. The size correction (after Kumagai and Oba) uses a static permittivity of 4.7 to 5.2 by axis.", "In our tests on seven alkali halides, DD-RSH-CAM's gap was within 0.45 eV of the measured one in five, and 0.8 and 1.3 eV too wide in the two fluorides. So this gap may be too wide, and levels may lie nearer one edge or both than is given.", "The remaining notes are on the crystal's structure and ground state.", "The gap of a halide in r²SCAN is typically 25 to 35% too narrow, by our tests."], "caution": "Some of these results are doubtful; see the notes after them.", "structure": {"cell": {"a": 5.09, "c": 13.609}, "sites": [["Li", "3a", 0, 0, 0], ["Sb", "3b", 0, 0, 0.5], ["F", "18f", 0.0113, 0.3856, 0.2471]], "relaxed_in": "r²SCAN", "starting_structure": "a calculated one from the Materials Project"}, "values": {"host_band_gap_eV": 12.64, "stable_charges": [1, 0, -1], "transition_levels": [{"charges": "+1/0", "above_valence_band_eV": 8.19, "below_conduction_band_eV": 4.45}, {"charges": "0/-1", "above_valence_band_eV": 9.25, "below_conduction_band_eV": 3.39}]}, "ground_state": {"method": "r²SCAN", "program": "our DFT code", "energy_above_hull_meV_per_atom": 0, "magnetic_order": "none"}, "notes_on_the_results": {"notes": ["VASP then ran DD-RSH-CAM on three of the defect's structures and on the perfect cell, with the atoms held. Those are the states that were stable in r²SCAN or might become so, and the hybrid hasn't tested any other charge. The valence-band top is the perfect cell's highest level, moved by r²SCAN's step from its k-point to the true top, and the gap of 12.6 eV is DD-RSH-CAM's by our DFT code. These values leave out spin–orbit coupling, which hardly changes the ground state's gap. DD-RSH-CAM's share of exact exchange falls from 100% at short range to 49% at long range, which is the inverse of the crystal's electronic permittivity, and is half way between at 0.3 Å. Our DFT code then ran each of VASP's DD-RSH-CAM supercells again, with its own PAW files, starting from VASP's spins, and sought no other spin. The hybrid's energies and forces, the potentials for its size corrections and the perfect cell's levels are all our DFT code's. VASP's runs give only the shapes and heights of the defect's orbitals, which decide whether a state counts, and the atoms' shares of the spin.", "As the Fermi level rises through the gap, the defect's charge goes from +1 to 0, then −1. (+1/0) lies 8.19 eV above the valence-band top and 4.45 eV below the conduction-band bottom. (0/−1) lies 9.25 eV above the valence-band top and 3.39 eV below the conduction-band bottom.", "Counting from the valence-band top, the study from r²SCAN's energies, in HSE06's gap of 7.8 eV, has (+1/0) at 4.54 eV; (0/−1) at 5.79 eV. That puts (+1/0) 3.22 eV and (0/−1) 1.97 eV below HSE06's conduction-band bottom.", "At a charge of +1, its nearest Sb (at first 1.89 Å away) moves about 0.35 Å outwards, and its nearest Li (at first 2.01 Å away) moves about 0.3 Å outwards. At a charge of 0, with one unpaired electron and 48% of the atoms' spin on one Sb, its nearest Sb (at first 1.89 Å away) moves by under 0.05 Å on average, and its nearest Li (at first 2.01 Å away) moves about 0.25 Å outwards. At a charge of −1, its nearest Sb (at first 1.89 Å away) moves about 0.3 Å inwards, and its nearest Li (at first 2.01 Å away) moves about 0.2 Å outwards.", "At a charge of 0, DD-RSH-CAM leaves a force of 1.4 eV/Å, net of any in the perfect cell, on an atom, so that state might gain up to some tenths of an eV by relaxing.", "The remaining notes are on the crystal's structure and ground state.", "Learned potentials relaxed some other structures of this formula and put them higher, and DFT didn't calculate them, so one may still be lower."]}, "run_times": {"this_property": ["Our DFT code, r²SCAN DFPT permittivity and Born charges with their ground state (8 atoms, 98 k-points, further k-points of its own for the field's response): 9 s on 16 vCPUs (AMD EPYC).", "Our DFT code, RPA@r²SCAN dielectric matrix at one q-point with its ground state (8 atoms, 9 k-points, 913 empty bands, 150 eV screening cutoff): 10 s on 16 vCPUs (Intel Xeon).", "Our DFT code, DD-RSH-CAM single point (8 atoms, 4×4×4 k-mesh): 32 s on 16 vCPUs (Intel Xeon).", "Our DFT code, DD-RSH-CAM's screened stand-in single point with band energies (8 atoms, 4×4×4 k-mesh, bands at 1 k-point): 19 s on 16 vCPUs (AMD EPYC).", "Our DFT code, r²SCAN single point (8 atoms, 98 k-points): 5 s on 4 vCPUs (AMD EPYC).", "Our DFT code, HSE06 single point with band energies (8 atoms, 4×4×4 k-mesh, bands at 1 k-point): 11 s on 16 vCPUs (AMD EPYC).", "Our DFT code, r²SCAN single point with band energies (8 atoms, 6×6×6 k-mesh, bands at 4 k-points): 4 s on 4 vCPUs (AMD EPYC).", "Our DFT code, r²SCAN DFPT Γ-point phonons, permittivity and Born charges with their ground state (8 atoms, 98 k-points, further k-points of its own for the field's response): 11 s on 16 vCPUs (AMD EPYC).", "pydefect, finite-size charge corrections, 10 runs: 2 to 3 s each on 4 vCPUs (AMD EPYC), summing to 27 s.", "Our DFT code, DD-RSH-CAM single point of a supercell, 4 runs (1 k-point): from 2.3 min (63 atoms) to 5.0 min (63 atoms, spin-polarised) on 4 vCPUs (Intel Xeon), summing to 13 min.", "Its runs, timed or not, include those on the perfect crystal, and the semilocal search for the defect's structures."]}}